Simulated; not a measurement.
{"property": "capture of carriers at a defect's level", "host": "diamond", "formula": "C", "space_group": "Fd-3m", "defect": "Y on a site of C", "symbol": "Y_C", "level": "(0/-1)", "series": ["Capture at the levels of Y_C in diamond", "Capture at the (0/-1) level of Y_C in diamond, alone and with a neighbouring defect", "Capture at the (0/-1) level of defects on a site of C in diamond", "Capture at the (0/-1) level of Y on a group-IV site, in several hosts"], "method": "Every value is calculated by DFT, and not measured, in our plane-wave PAW DFT code. Each is under its method's name: the screened hybrid HSE06; DD-r²SCAN, which is r²SCAN with a share of 1/ε∞ = 0.173 of unscreened exact exchange; the middle-range hybrid HISS; or plain r²SCAN, whose gap is too narrow. The cell has 216 sites, on r²SCAN's lattice, with a shifted 2×2×2 k-mesh and smooth cutoffs centred on 390 eV (HSE06, DD-r²SCAN, HISS and r²SCAN). Each charge's start came from a search of many sites, shapes and spins in r²SCAN and HSE06. HSE06 relaxed those starts. To find two states that a downhill path joins, one charge's structure is then given the other charge and relaxed. Each method relaxed both states at those spins, and followed each along the line through the minima, with closed shells kept unpolarised. Lower electronic states were searched for at both minima's structures, and not at the other points. The points take a looser SCF tolerance than the default, which moved a test's energy by under 0.2 meV. Where the carrier leaves its orbital on the defect, the difference of the two curves is extended as a straight line. Levels have Kumagai and Oba's correction (Phys. Rev. B 89, 195205), and count from that method's own band edges. Cross-sections follow Alkauskas, Yan and Van de Walle (Phys. Rev. B 90, 075202), on each method's anharmonic curves. All take HSE06's electron–phonon coupling with the bands within 26 meV of the edge, uncorrected for the cell's charge, and a point charge's Sommerfeld factor at HSE06's harmonic mean mass. That analysis is by our own code. There is no spin–orbit coupling, dispersion term, vibrational entropy or narrowing of the gap by vibrations.", "lab_check": {"result": "This kind missed most of the marks that were set before it was compared with measurements. Only its levels passed. The figures are HSE06's, mostly for Si, Ge and GaN, and no gate oxide or silicon nitride was checked.", "levels": "Passed in HSE06 and DD-r²SCAN, and missed in the other two. 55 of 57 were found, and missed by 0.13 eV on average (10% of the gap), and by up to 0.67. DD-r²SCAN's missed by 0.13, HISS's by 0.18 and r²SCAN's by 0.28. Differences within a host missed by 0.14 eV, which is 90% of their mean size, though those over 0.2 eV had the right sign in 93% of pairs. The only three in oxides (Ga₂O₃ and ZnO) were all about 0.4 eV too shallow (34 to 71% of their depth). HSE06's gaps of GaN and AlN are 8% too narrow, and the other hybrids' 5 to 16% too wide. Oxides' gaps may be further off.", "relaxation_energies": "Missed. 20 were too large by 0.17 eV on average (53% of the measured mean), as an offset and not a factor, and the other hybrids' were larger still. In GaN about 0.07 eV of that comes from how the measured ones are defined. Changes within a host were good to 28%, and those over 0.1 eV had the right sign in 96% of pairs. Ten phonon energies were 37% too low, largely as they leave out the ions beyond the cell.", "light": "Missed. All 16 energies were too low, by 0.45 eV on average (17%; DD-r²SCAN's missed by 12% and HISS's by 11%) and by up to 1.3 in ZnO, though changes over 0.2 eV within a host all had the right sign. Ten widths in GaN were within 11% on average, but their order was unreliable.", "cross_sections": "Missed badly. 30 of 44 got a value. The 16 that release under three times their relaxation energy were off by a median factor of 10, and by up to 10⁵. The other 14 were off by a median factor of about 6,000, and by up to 10¹⁰ or more, nearly all too low, as were all 7 at attractive centres.", "barriers": "Missed. The cross-sections' own had a value for only 11, which missed by 0.02 eV on average, or as much as their size. Of the 16 classical barriers on the curves, 8 were under 0.1 eV, and the rest were 0.12 to 2.3 eV. So a high barrier or a small cross-section here doesn't show that the real capture is slow."}, "known_error": "A random sample, of 69 levels of 25 defects, was repeated in HSE06 in a cell about twice as large, at one k-point. In gaps over 2 eV the levels moved by 0.3% of the gap on average, the relaxation energies by 1.5% of their mean and the barriers by 5% of theirs. In narrower gaps those were 1.3%, 7% and 27%, the last mostly in a few cases. Cross-sections typically moved under twofold, but at worst by over 10⁵ (in Ge). By the later, fuller set of those repeats, about one in nine distances between the minima, and one in seven Huang–Rhys factors, moved by 10% or more. Searching 26 crossings in all coordinates changed their barriers by about 20% of their mean, and lowered 5 by over 0.1 eV. In a small cell, VASP's HSE06 repeated 172 sums of the two relaxation energies to 0.3% of their mean in the wider gaps, and to 0.5% in the narrower. In one more it ended in another electronic state, and was 55% higher. A barrier that rests on an extended curve is rough. Searching 47 defects again, with three times the random moves, found a state that was over 0.1 eV lower at 5 of their 154 stable charges (3%), all in oxides.", "definitions": "Q is the mass-weighted distance along the straight line from the higher charge's minimum (x = 0) to the lower's (x = 1). A charge's relaxation energy is its energy at the other's structure above its own minimum. Its phonon energy is from the cell's curvature along Q about that minimum, and its Huang–Rhys factor counts the phonons in its relaxation. A barrier on the curves is the least classical energy at which the two states meet, with the carrier at its band's edge. Tunnelling or a crossing off the line can make a real activation energy far lower, and a repulsive centre's field adds to it. Marcus's is (released − λ)²/4λ, for the mean relaxation energy λ, where the two are within twofold. A capture is inverted if it releases more than the final charge's relaxation energy. Light's energies are vertical ones, between the level and that band's edge. They're given where they lie in the gap and both charges keep the carrier on the defect, and don't show that it glows. A width is at half height, for a Gaussian. It takes one vibration along the line for all those in the cell, and so is narrower than they would give wherever soft and stiff ones both take part. A cross-section is for direct capture by many phonons alone, into one final structure, and is the coefficient over √(3kT/m), with the density-of-states mass. It leaves out capture through excited or hydrogen-like states, other vibrations, Auger capture and light, so a real one can be far larger. The carrier is taken to be in its band, though many oxides trap holes by themselves. A host's atom between the sites, with an empty site beside it, has sometimes just swung aside by about 1 Å, with its bonds whole. A small v is a vacancy.", "notes_with_values_in_HSE06_unless_they_name_another_method": ["Some of these results are doubtful; see the notes after them."], "band_gap_eV": {"HSE06": 5.29, "DD-r²SCAN": 5.59, "HISS": 6.02, "r²SCAN": 4.36}, "level_above_valence_band_eV": {"HSE06": 2.37, "DD-r²SCAN": 2.5, "HISS": 2.68, "r²SCAN": 1.91}, "distance_between_the_minima_u½Å": {"HSE06": 2.97, "DD-r²SCAN": 2.96, "HISS": 3.04, "r²SCAN": 2.83}, "longest_move_of_an_atom_Å": {"HSE06": 0.29, "DD-r²SCAN": 0.29, "HISS": 0.29, "r²SCAN": 0.27}, "states": [{"charge": 0, "net_spin_μB": 1, "structure_in_HSE06": "One Y lies 0.30 Å from a 4-fold site of C, with 12 C at 1.94 to 2.65 Å. Only an atom's twelve nearest neighbours are counted, and others may be as near as the last.", "relaxation_energy_eV": {"HSE06": 0.46, "DD-r²SCAN": 0.38, "HISS": 0.35, "r²SCAN": 0.41}, "phonon_energy_meV": {"HSE06": 28, "DD-r²SCAN": 28, "HISS": 29, "r²SCAN": 27}, "Huang_Rhys_factor": {"HSE06": 16.0, "DD-r²SCAN": 14.0, "HISS": 12.0, "r²SCAN": 15.0}}, {"charge": -1, "net_spin_μB": 0, "structure_in_HSE06": "One Y lies on a 4-fold site of C, with 12 C at 1.98 to 2.59 Å. Only an atom's twelve nearest neighbours are counted, and others may be as near as the last.", "relaxation_energy_eV": {"HSE06": 0.41, "DD-r²SCAN": 0.43, "HISS": 0.45, "r²SCAN": 0.39}, "phonon_energy_meV": {"HSE06": 18, "DD-r²SCAN": 18, "HISS": 18, "r²SCAN": 18}, "Huang_Rhys_factor": {"HSE06": 23.0, "DD-r²SCAN": 23.0, "HISS": 25.0, "r²SCAN": 21.0}}], "electron_capture": {"reaction": "Y_C(0) + e⁻ → Y_C(-1)", "centre": "neutral", "energy_released_eV": {"HSE06": 2.93, "DD-r²SCAN": 3.08, "HISS": 3.34, "r²SCAN": 2.44}, "barrier_on_the_curves_eV": {"HSE06": "over 2.5", "DD-r²SCAN": "over 2.5", "HISS": "over 2.5", "r²SCAN": "over 2.5"}, "Marcus's_barrier_eV": {"HSE06": "over 2.5", "DD-r²SCAN": "over 2.5", "HISS": "over 2.5", "r²SCAN": "over 2.5"}, "emitted_light_eV": {"HSE06": 2.52, "DD-r²SCAN": 2.66, "HISS": 2.89, "r²SCAN": 2.06}, "its_width_at_0_K_eV": {"HSE06": 0.21, "DD-r²SCAN": 0.22, "HISS": 0.22, "r²SCAN": 0.21}, "absorbed_light_that_frees_the_carrier_eV": {"HSE06": 3.38, "DD-r²SCAN": 3.47, "HISS": 3.69, "r²SCAN": 2.86}, "doubts_on_the_cross_section": "In HSE06 the capture releases over three times its relaxation energy, where one vibration gives far too little, and other routes usually take over.", "direct_multiphonon_cross_section_at_300_K_cm²": {"HSE06": "under 1e-24", "DD-r²SCAN": "under 1e-24", "HISS": "under 1e-24", "r²SCAN": "under 1e-24"}, "in_HSE06": {"coupling_eV_per_u½Å": 0.0076, "coupling_taken_at": "Y_C(0)", "Sommerfeld_factor_at_300_K": 1.0}}, "hole_capture": {"reaction": "Y_C(-1) + h⁺ → Y_C(0)", "centre": "attractive", "energy_released_eV": {"HSE06": 2.37, "DD-r²SCAN": 2.5, "HISS": 2.68, "r²SCAN": 1.91}, "barrier_rests_on_an_extended_curve_in": "HSE06, DD-r²SCAN and HISS", "barrier_on_the_curves_eV": {"HSE06": "over 2.5", "DD-r²SCAN": "over 2.5", "HISS": "over 2.5", "r²SCAN": "not found, as the level stops moving"}, "Marcus's_barrier_eV": {"HSE06": 2.17, "DD-r²SCAN": "over 2.5", "HISS": "over 2.5", "r²SCAN": 1.43}, "emitted_light_eV": {"HSE06": 1.91, "DD-r²SCAN": 2.12, "HISS": 2.33, "r²SCAN": 1.5}, "its_width_at_0_K_eV": {"DD-r²SCAN": 0.09, "HISS": 0.09}, "absorbed_light_that_frees_the_carrier_eV": {"HSE06": 2.78, "DD-r²SCAN": 2.93, "HISS": 3.13, "r²SCAN": 2.3}, "doubts_on_the_cross_section": "In HSE06 the capture releases over three times its relaxation energy, where one vibration gives far too little, and other routes usually take over. An attractive centre often captures much faster through its hydrogen-like states.", "direct_multiphonon_cross_section_at_300_K_cm²": {"HSE06": "under 1e-24", "DD-r²SCAN": "under 1e-24", "HISS": "under 1e-24"}, "in_HSE06": {"coupling_eV_per_u½Å": 0.025, "coupling_taken_at": "Y_C(0)", "Sommerfeld_factor_at_300_K": 16.0}}, "agreement_between_methods": {"the_level_lies": {"in the gap's lower half": "HSE06, DD-r²SCAN, HISS and r²SCAN"}, "the_lower_barrier_on_the_curves_is": {"neither, within 0.05 eV or both too high": "HSE06, DD-r²SCAN and HISS"}, "the_electron's_capture_is": {"inverted": "HSE06, DD-r²SCAN, HISS and r²SCAN"}, "the_hole's_capture_is": {"inverted": "HSE06, DD-r²SCAN, HISS and r²SCAN"}, "range_of_λ_among_the_hybrids_as_percent_of_its_mean": 8}, "atoms_in_HSE06": {"orbital_that_takes_the_carrier": "By Löwdin's projections at x = 0.5 and one k-point, which can make like atoms differ, it has 25% on C1 (mostly p), 25% on C2 (mostly p) and 20% on Y1 (mostly d), and 3% on the half of the atoms that is furthest from the defect.", "bonds_and_near_distances_that_change_most_Å_from_0_to_-1": ["C9–Y1 3.238 → 2.957", "C10–Y1 3.238 → 2.958", "C5–Y1 2.687 → 2.958", "C6–Y1 2.688 → 2.958", "C1–C2 3.47 → 3.24", "C8–Y1 2.794 → 2.592", "C7–Y1 2.793 → 2.592"], "columns": "atom | place at x = 0, in Å from the defect's middle | move to x = 1, in Å | moments at x = 0 and 1, in μB", "nearest_atoms": ["Y1 | 0.00 0.00 0.00 | 0.00 0.00 0.29 | 0.15 0.00", "C1 | 1.23 1.23 -0.86 | -0.08 -0.08 0.00 | 0.23 0.00", "C2 | -1.23 -1.23 -0.86 | 0.08 0.08 0.00 | 0.23 0.00", "C3 | 1.05 -1.05 1.40 | 0.10 -0.10 0.04 | 0.00 0.00", "C4 | -1.05 1.05 1.39 | -0.10 0.10 0.04 | 0.00 0.00", "C5 | 0.88 -0.88 -2.38 | 0.01 -0.01 -0.01 | 0.01 0.00", "C6 | -0.88 0.88 -2.38 | -0.01 0.01 -0.01 | 0.01 0.00", "C7 | 1.81 -0.01 2.12 | 0.02 -0.02 0.00 | 0.00 0.00", "C8 | -0.01 1.81 2.12 | -0.02 0.02 0.00 | 0.00 0.00", "C9 | 0.89 0.89 2.98 | -0.01 -0.01 -0.01 | 0.00 0.00", "C10 | -0.89 -0.89 2.98 | 0.01 0.01 -0.02 | 0.00 0.00"]}, "curves_in_HSE06": {"columns": "x | Q in u½Å | the cell's energy in eV above its own minimum, of Y_C(0) | of Y_C(-1). Brackets mark a point that the curve leaves out, as one charge's electrons are changing their state there or before it, and a dash one that wasn't obtained.", "points": ["-1.46 | -4.34 | 2.619 | 3.989", "-1.12 | -3.32 | 1.422 | 2.694", "-0.77 | -2.30 | 0.629 | 1.706", "-0.45 | -1.33 | 0.193 | 1.016", "0.00 | 0.00 | 0.000 | 0.408", "0.25 | 0.74 | 0.046 | 0.209", "0.50 | 1.49 | 0.164 | 0.086", "0.75 | 2.23 | 0.323 | 0.020", "1.00 | 2.97 | (0.456) | 0.000", "1.65 | 4.90 | (0.191) | 0.167", "2.17 | 6.46 | – | 0.694", "2.56 | 7.61 | – | 1.442", "2.96 | 8.80 | – | 2.628"]}, "host_crystal": {"primitive_cell_Å": ["0.0000 1.7799 -1.7799", "-1.7799 -1.7799 0.0000", "0.0000 1.7799 1.7799"], "supercell_matrix": [[-3, 0, 3], [-3, 0, -3], [-3, -6, -3]], "nearest_image_Å": 10.7, "means_over_directions_in_r²SCAN": {"optical_permittivity": 5.78, "static_permittivity": 5.78}, "masses_of_one_band_and_valley_in_HSE06": {"electron": {"density_of_states": 0.48, "harmonic_mean": 0.37}, "hole": {"density_of_states": 0.61, "harmonic_mean": 0.33}}}, "notes_on_the_results": {"notes_with_values_in_HSE06_unless_they_name_another_method": ["In HSE06 and r²SCAN the carrier changes its orbital on the defect between the minima. The curves keep to one orbital, so barriers beyond that change are less sure.", "In r²SCAN the level stops moving along the line before it reaches the valence band. An excited state, which an extended curve may follow, or other motions could still take it there, so this doesn't show that holes are captured slowly."]}, "run_times": ["HSE06 relaxation and search for lower electronic states in our DFT code, 3 runs (216 atoms): 23 to 29 s each on one H100.", "HSE06 in our DFT code: both charges' relaxations, the points of both curves, and the searches for lower electronic states (216 atoms): 211 s on one H100.", "HSE06 relaxation of the perfect supercell, and band edges in the primitive cell, in our DFT code (216 atoms): 9 s on one H200.", "HSE06 electron–phonon couplings with the band edges in our DFT code (216 atoms): 118 s on one H100.", "DD-r²SCAN in our DFT code: both charges' relaxations, the points of both curves, and the searches for lower electronic states (216 atoms): 227 s on one H100.", "DD-r²SCAN relaxation of the perfect supercell, and band edges in the primitive cell, in our DFT code (216 atoms): 15 s on one H200.", "HISS in our DFT code: both charges' relaxations, the points of both curves, and the searches for lower electronic states (216 atoms): 305 s on one H100.", "HISS relaxation of the perfect supercell, and band edges in the primitive cell, in our DFT code (216 atoms): 27 s on one H200.", "r²SCAN in our DFT code: both charges' relaxations, the points of both curves, and the searches for lower electronic states (216 atoms): 1,189 s on 32 vCPUs (Intel Xeon 6975P-C).", "r²SCAN relaxation of the perfect supercell, and band edges in the primitive cell, in our DFT code (216 atoms): 27 s on 32 vCPUs (Intel Xeon)."]}